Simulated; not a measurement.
{"formula": "Ti4V2Ge3C3", "space_group": "C2/c", "property": "orbital make-up of the electronic states", "method": {"name": "r²SCAN, with Löwdin's projections of the states", "program": "our DFT code", "known_error": "In our tests on 61 crystals, our DFT code and VASP agreed within 0.05 eV on a centre and 1 point on a share nine times in ten, but another choice of orbitals often changes a share by 10 to 60% of itself, and typically moves a centre by 0.1 eV, or by 0.3 for an early metal's d and 0.7 for a metal's p."}, "notes": ["Our DFT code projects the states on free atoms' orbitals, made orthogonal by Löwdin's method, and our own script averages over energy, so counts and shares are approximate.", "A shell's centre is the mean energy of the middle 80% of its filled states, over all its element's atoms, and its marks are the means around their 10% and 90% points. Its count includes its share of the bonds, so a formally empty shell has one too.", "Energies are from the Fermi level, and states are counted down to −17 eV. A shell may have gaps between its marks, so its centre is a mean and needn't be a level. Weight in a distant band can pull a mark far out, and the centre too.", "Densities of states are of both spins, and are converged to about 5%, except beside narrow peaks and in dips. Those at the Fermi level are averaged over about 0.1 eV, so beside a steep edge they take in its tail.", "The rest of the states lies in shells that aren't named, such as most elements' outer s, or in no orbital, as between the atoms. Most metals' empty p shells aren't projected on, so their neighbours' counts and shares take in part of that weight."], "values": {"filled_shells": {"Ti 3d": {"electrons_per_atom": 2.9, "centre_eV": -2.82, "lower_mark_eV": null, "upper_mark_eV": -0.5}, "V 3d": {"electrons_per_atom": 3.9, "centre_eV": -2.68, "lower_mark_eV": -6.5, "upper_mark_eV": -0.4}, "Ge 4s": {"electrons_per_atom": 1.5, "centre_eV": -8.98, "lower_mark_eV": -11.6, "upper_mark_eV": -4.7}, "Ge 4p": {"electrons_per_atom": 2.9, "centre_eV": -3.59, "lower_mark_eV": null, "upper_mark_eV": -1.6}, "C 2p": {"electrons_per_atom": 3.3, "centre_eV": -4.06, "lower_mark_eV": -5.5, "upper_mark_eV": -2.9}}, "states_at_the_fermi_level_per_eV_per_atom": 0.48, "mean_states_per_eV_per_atom_in_ranges_from_the_fermi_level": {"−1.5 to 0 eV": 0.36, "−0.3 to 0 eV": 0.46, "0 to 0.3 eV": 0.57, "0 to 1.5 eV": 0.67}, "shares_at_the_fermi_level_percent": {"Ti 3d": 46, "V 3d": 38, "Ge 4p": 10, "C 2p": 3, "Ge 4s": 1, "the rest": 3}, "states_at_the_fermi_level_per_eV_per_atom_of_its_element": {"Ti 3d": 0.65, "V 3d": 1.07, "Ge 4s": 0.016, "Ge 4p": 0.2, "C 2p": 0.052}}, "structure": {"cell": {"a": 9.112, "b": 5.259, "c": 13.071, "beta": 103.47}, "sites": [["Ti", "8f", 0.1143, 0.081, 0.0927], ["Ti", "8f", 0.2178, 0.0846, 0.4074], ["V", "8f", 0.057, 0.4149, 0.916], ["Ge", "4e", 0, 0.8923, 0.25], ["Ge", "8f", 0.1543, 0.4302, 0.2494], ["C", "4c", 0.25, 0.25, 0], ["C", "8f", 0.0821, 0.2537, 0.5]], "relaxed_in": "r²SCAN", "starting_structure": "a calculated one from the Open Quantum Materials Database"}, "ground_state": {"method": "r²SCAN", "program": "our DFT code", "energy_above_hull_meV_per_atom": 5, "magnetic_order": "none"}, "notes_on_the_results": {"notes": ["Part of Ti 3d lies far down, among the s bands, which pull its lower mark down to −7.4 eV, so that isn't given as a value.", "Part of Ge 4p lies far down, among the s bands, which pull its lower mark down to −8.1 eV, so that isn't given as a value.", "Within 1.5 eV of the Fermi level the density of states, per eV and atom and averaged over about 0.1 eV, is highest (0.81) at +1.40 eV. Within 1.5 eV of the Fermi level it is lowest (0.29) at −1.15 eV."]}, "run_times": {"this_property": ["Our DFT code, r²SCAN single point with density of states (24 atoms, 8×8×8 k-mesh, 15×15×15 k-mesh for the density of states): 8.1 min on 16 vCPUs (Intel Xeon)."]}}